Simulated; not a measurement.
{"formula": "BaLa2ZnS5", "space_group": "I4/mcm", "property": "electric field gradients and quadrupole couplings", "method": {"name": "r²SCAN", "program": "dft", "known_error": "In our tests on 74 crystals, 83 quadrupole couplings of various elements lay typically 10% from the measured ones, and within 25% four times in five, though small ones can be far off."}, "notes": ["The gradients are for atoms at rest. Vzz is the tensor's principal value of largest size. A coupling is the size of eQVzz/h, for the isotope's tabulated quadrupole moment Q (Stone, IAEA, INDC(NDS)-0833, 2021). A site's number counts its element's sites in the structure's order.", "The remaining notes are on the crystal's structure and ground state.", "The gap in r²SCAN is typically 20 to 30% too narrow, by our tests."], "values": {"sites": {"Ba": {"Vzz_1e21_V_per_m2": -3.74, "asymmetry": 0.0, "isotope": "137Ba", "quadrupole_coupling_size_MHz": 21.4, "highest_NQR_line_MHz": 10.7}, "La": {"Vzz_1e21_V_per_m2": -4.42, "asymmetry": 0.3, "Vzz_axis": "at right angles to c", "isotope": "139La", "quadrupole_coupling_size_MHz": 22.0, "highest_NQR_line_MHz": 4.68}, "Zn": {"Vzz_1e21_V_per_m2": -2.78, "asymmetry": 0.0, "isotope": "67Zn", "quadrupole_coupling_size_MHz": 8.21, "highest_NQR_line_MHz": 2.46}, "S1": {"Vzz_1e21_V_per_m2": -2.09, "asymmetry": 0.0, "isotope": "33S", "quadrupole_coupling_size_MHz": 3.5, "highest_NQR_line_MHz": 1.75}, "S2": {"Vzz_1e21_V_per_m2": 3.3, "asymmetry": 0.39, "isotope": "33S", "quadrupole_coupling_size_MHz": 5.54, "highest_NQR_line_MHz": 2.84}}}, "structure": {"cell": {"a": 8.008, "c": 13.677}, "sites": [["Ba", "4a", 0, 0, 0.25], ["La", "8h", 0.1633, 0.6633, 0], ["Zn", "4b", 0, 0.5, 0.25], ["S", "4c", 0, 0, 0], ["S", "16l", 0.1495, 0.6495, 0.3633]], "relaxed_in": "r²SCAN", "starting_structure": "a measured one from the Crystallography Open Database"}, "ground_state": {"method": "r²SCAN", "program": "dft", "energy_above_hull_meV_per_atom": 0, "magnetic_order": "none"}, "run_times": {"this_property": ["r²SCAN single point with electric field gradients (18 atoms, 5×5×5 k-mesh): 27 s on 4 vCPUs (AMD EPYC)."]}}